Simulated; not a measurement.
{"formula": "Rh2Ge", "space_group": "Pnma", "property": "barrier to an atom's migration", "of": {"atom": "Rh", "mechanism": "interstitial", "path": "the easiest"}, "method": {"name": "r²SCAN in a supercell, on paths from nudged elastic bands in the learned potential PET-MAD", "program": "The DFT code, with UPET 0.3.1 and ASE 3.30 for the paths", "known_error": ""}, "notes": ["The barrier is the least energy, above the lowest form of one isolated interstitial, at which the hops that were found join into an endless path. The energy to make the interstitial, its binding to other defects, and zero-point motion are left out.", "The supercell has 48 atoms and repeats every 9.4 Å, with the crystal's lattice held. The interstitial is neutral, since the crystal is a metal.", "The potential's own figures and the hops' lengths come from structures that the learned potential PET-MAD relaxed and DFT didn't. The potential was trained on r²SCAN.", "Within one search, any second potential only recalculates the energies, with no atom moved, and its figures aren't given here.", "An element's sites are numbered in the order in which the structure lists them.", "The search follows a limited number of forms and hops, and can miss a lower path.", "Fixed settings of the search for hops, unless a run says otherwise: BFGS relaxes the defect's forms to 0.015 eV/Å or for 150 steps, whichever comes first. Each hop is first relaxed halfway along, in up to 5 of the roomiest ways past the atoms in between. Only hops that may bear on a barrier, and a few more, get a band, by one of those ways. Another way gets one only if its middle lies below that band's top, so a lower way can be missed. A band starts with 5 to 9 images between its ends, and has springs of 1 eV/Å² and the improved tangent. FIRE moves it to 0.3 eV/Å or for 25 steps, and then, with its top image climbing and looser limits for the others, to 0.04 eV/Å or for 80 steps. A band that passes a resting place is split there. A top image that hasn't settled is then moved on its own, by BFGS. A hop is given up if its ends relax to other places, if over 0.12 eV/Å is left on its top image, or if an atom jumps over 2.2 Å between images. In a larger cell BFGS relaxes each form and saddle to 0.01 eV/Å or for 110 steps, with a saddle kept from moving along its unstable mode, or along its band if none is found. It counts as lost there if its fastest atom's distance to one of its 4 nearest neighbours changes by over 0.3 Å. Any band still running 120 minutes into the search is stopped, and so is any relaxation at 180 minutes.", "Fixed settings of the denser bands in PET-MAD: up to 12 hops that still have no saddle, and may decide the easiest path or the barrier that was asked for, get such bands from two starts, and keep the lower. Those have 7 to 35 images between their ends, whatever number the run has set, and springs of 5 eV/Å². FIRE moves them whole for up to 250 steps, and only then do their top images climb, by BFGS. They are given up 220 minutes into the search, and in this potential the search's other two limits on time are 180 minutes longer than usual.", "Fixed settings of DFT's correction of a hop: it takes up to 10 quasi-Newton steps, which start from the potential's force constants and move no atom over 0.2 Å. They end once the next is predicted to change the energy by under 0.02 eV, or 0.06 after the last that is allowed, and that change is added. A saddle whose first forces reach 0.15 eV/Å (rms) is also tested by a step off it, if any step is left."], "caution": "Some of these results are doubtful; see the notes after them.", "structure": {"cell": {"a": 5.496, "b": 4.009, "c": 7.574}, "sites": [["Rh", "4c", 0.0301, 0.25, 0.2034], ["Rh", "4c", 0.1617, 0.25, 0.5695], ["Ge", "4c", 0.2151, 0.25, 0.8951]], "relaxed_in": "r²SCAN", "starting_structure": "a measured one from the Crystallography Open Database"}, "values": {"barrier_eV": 0.73, "path_crosses_the_crystal": "along b", "hops_calculated_in_DFT": [{"between": "form A and form B", "atoms_move_by_Å": [1.56, 1.09], "saddle_above_the_lowest_form_eV": 0.73}, {"between": "form A and form B", "atoms_move_by_Å": [2.97, 1.73, 1.19], "saddle_above_the_lowest_form_eV": 0.87}, {"between": "form A and form B", "atoms_move_by_Å": [2.48, 1.73, 1.09], "saddle_above_the_lowest_form_eV": 0.97}, {"between": "form A and form B", "atoms_move_by_Å": [1.71, 1.09], "saddle_above_the_lowest_form_eV": 0.97}], "energy_above_the_lowest_form_eV": {"form A": 0.0, "form B": 0.51}, "neighbours_of_the_atom_that_moves_farthest": {"at_the_limiting_saddle": "3 Ge at 2.21 to 2.59 Å and 3 Rh at 2.30 to 2.68 Å", "nearest_other_atom_there": "Rh at 2.75 Å", "nearest_Ge_there_had_they_not_moved": "1.69 to 2.55 Å"}, "by_the_learned_potential_alone": {"barrier_without_size_correction_eV": null, "energies_along_the_limiting_hop_without_size_correction_eV": [0.0, 0.13, 0.35, 0.55, 0.68, 0.7, 0.64], "limiting_hop_bows_by_Å": 0.2}}, "ground_state": {"method": "r²SCAN", "program": "dft", "energy_above_hull_meV_per_atom": 0, "magnetic_order": "none"}, "notes_on_the_results": {"notes": ["As the potential relaxes it in this supercell, without DFT, the interstitial can rest in several forms. Form A is at (0.46, 0.25, 0.49), with 3 Ge at 2.25 to 2.42 Å and 4 Rh at 2.31 to 2.67 Å. Form B, which is 0.63 eV higher, is a pair of Rh atoms 2.27 Å apart, in place of one on a site of Rh1.", "The barrier isn't corrected for the strain between the defect and its periodic copies, which is often worth 0.1 eV. The potential's correction, from a cell of 288 atoms (16.0 Å), wasn't applied, since its energies shift there against each other by up to 0.26 eV, which is more than strain would explain, so the cell's size may matter more than usual. With the larger cell's energies, the potential's own barrier would go from 0.70 to 0.46 eV. No elastic band was run there, and its forms and saddles were only relaxed again, so one of them may have turned into another.", "On the potential's interstitial and saddle, r²SCAN found forces of 0.15 eV/Å (rms). Relaxing them in r²SCAN moved atoms by up to 0.10 Å. That took 1 step for the interstitial and 1 step for the saddle.", "Of 40 candidate hops, the potential has a finished band for 23. The search dropped 5 of the 40 beforehand, for lying over about 5 eV halfway or for sliding to another resting place. With no correction for the cell's size, it has the limiting hop's top at 0.70 eV. The lowest hops that this calculation left to the potential are one from form A to form A, in which 2 atoms move together, by 3.20 and 1.52 Å, with its top at 1.56 eV; one from form A to form B, in which 3 atoms move, but not in step, by 3.98, 1.73 and 1.09 Å, at 1.82 eV by a path that bows 2.3 Å; one from form A to form B, in which 3 atoms move together, by 3.91, 1.95 and 1.09 Å, at 1.88 eV. Those with no finished band include one from form A to form A, in which 2 atoms move, by 3.91 and 1.73 Å, whose roughly relaxed middle lies at 1.34 eV.", "Joining hops into one network in all three directions takes 0.97 eV, by a calculation that rests partly on structures which only the potential relaxed.", "The potential's own barrier has no value, since the interstitial's forms shift against each other by 0.26 eV between supercells of 48 and 288 atoms. Taken as they stand, its energies give 0.70 eV in this supercell."]}, "run_times": {"this_property": ["The learned potential PET-MAD, relaxations and nudged elastic bands for an interstitial's hops, then single points of the smaller cell in PET-OMat (49 atoms, at least 23 paths, minima and saddles relaxed again with 289 atoms): 4.2 h on 16 vCPUs (AMD EPYC).", "The learned potential PET-MAD, finite-difference Hessian to precondition DFT's steps, 6 runs (49 atoms): 26 to 40 s each on 4 vCPUs, summing to 3.4 min.", "r²SCAN single point, 19 runs (49 atoms, 105 k-points): 80 s to 2.5 min each on 16 vCPUs (AMD EPYC), summing to 37 min.", "Together these used 78 vCPU-hours."]}}